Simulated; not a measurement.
{"formula": "Nd(SO4)(OH)", "space_group": "P2_1/c", "property": "point defect", "of": {"defect": "Zr on Nd's site"}, "method": {"name": "HSE06 supercell at one k-point, with the atoms held where r²SCAN left them after a search in PBEsol, and corrected for its size", "program": "VASP 6.6.1, with our DFT code for the band gap and the permittivities, and pydefect 0.10.1 for the correction"}, "notes": ["Charges from +1 to −1 were calculated, in a supercell of 128 atoms whose images lie 9.6 Å apart. There, at one mean-value k-point, away from Γ, VASP relaxed eleven defect structures with PBEsol, and then, with r²SCAN, the best at each charge that the defect held. A relaxation stops, often at its first step in the second functional, once it is predicted to gain under 4 meV more in the first or 8 meV in the second, and that gain is counted. One that runs out of steps may have up to 50 meV left. The size correction (after Kumagai and Oba) uses a static permittivity of 7.7 to 10.5 by axis.", "Where Zr has a partly filled d or f shell, its levels are less sure, since its structures and spins come from semilocal functionals, and a hybrid too can misplace such a shell.", "Each charge's spin was chosen at a k-point that splits degenerate levels, and in PBEsol unless another came close there, so a higher one may be the true one. Only the nearest neighbours are listed, so longer bonds may be left out.", "The remaining notes are on the crystal's structure and ground state.", "Nd is calculated as trivalent, with its 4f electrons held in the core, so their moment and levels are left out. Its PAW file is pslibrary's, regenerated with an added f projector that was set by agreement with VASP.", "The gap in r²SCAN is usually too narrow, but the 4f levels that are left out, above all Pr's and Tb's, can really lie inside a wide gap, and make the real one narrower still."], "caution": "Some of these results are doubtful; see the notes after them.", "values": {"host_band_gap_eV": 7.38, "stable_charges": [1, 0, -1], "transition_levels": [{"charges": "+1/0", "above_valence_band_eV": 4.84, "below_conduction_band_eV": 2.55}, {"charges": "0/-1", "above_valence_band_eV": 6.69, "below_conduction_band_eV": 0.7}]}, "structure": {"cell": {"a": 4.491, "b": 12.491, "c": 7.043, "beta": 111.34}, "sites": [["Nd", "4e", 0.1642, 0.0644, 0.3019], ["H", "4e", 0.2101, 0.6543, 0.9742], ["S", "4e", 0.4052, 0.1455, 0.8869], ["O", "4e", 0.198, 0.0687, 0.9488], ["O", "4e", 0.2278, 0.2455, 0.8185], ["O", "4e", 0.2363, 0.5852, 0.0413], ["O", "4e", 0.3014, 0.6654, 0.4386], ["O", "4e", 0.4717, 0.0963, 0.7157]], "relaxed_in": "r²SCAN", "starting_structure": "a measured one from the Crystallography Open Database"}, "ground_state": {"method": "r²SCAN", "program": "our DFT code", "energy_above_hull_meV_per_atom": 0, "magnetic_order_without_4f_moments": "none"}, "notes_on_the_results": {"notes": ["VASP then ran HSE06 on three of the defect's structures and on the perfect cell, with the atoms held. Those are the states that were stable in r²SCAN or might become so, with any other spin that lay lowest in PBEsol but that neither of the two could hold, and the hybrid hasn't tested any other charge. The valence-band top is the perfect cell's highest level, moved by r²SCAN's step from its k-point to the true top, and the gap of 7.4 eV is HSE06's by our DFT code. The 4f electrons of Nd are held in the core, so any band edge, level or trapping that they would bring is left out.", "As the Fermi level rises through the gap, the defect's charge goes from +1 to 0, then −1. (+1/0) lies 4.84 eV above the valence-band top and 2.55 eV below the conduction-band bottom. (0/−1) lies 6.69 eV above the valence-band top and 0.70 eV below the conduction-band bottom.", "Counting from the valence-band top, the study from r²SCAN's energies, in the same gap, has (+1/0) at 4.98 eV; (0/−1) at 6.63 eV.", "At a charge of +1, it has 9 O at 2.18 to 2.84 Å and 1 H at 2.64 Å, where Nd had 9 O at 2.39 to 2.76 Å and 1 H at 2.90 Å. At a charge of 0, with one unpaired electron and 94% of the atoms' spin on one Zr, it has 8 O at 2.30 to 2.45 Å and 2 H at 2.78 Å, where Nd had 9 O at 2.39 to 2.76 Å and 2 H at 2.90 to 2.97 Å (of which 1 O is now 3.19 Å away). At a charge of −1, it has 8 O at 2.27 to 2.73 Å and 1 H at 2.78 Å, where Nd had 9 O at 2.39 to 2.76 Å and 1 H at 2.90 Å (of which 1 O is now 3.23 Å away), and lies 0.5 Å off the site.", "In the study in r²SCAN, the last electron at a charge of −1 is bound hardly more deeply, if at all, than one that traps itself in the perfect crystal, which gains 0.84 eV with its self-interaction avoided. So it may belong or pass to the host, and that charge may not be stable. HSE06 often makes so wide a gap too narrow, by a few tenths of an eV or, in the widest, by over 2 eV, so levels may lie further from one edge or both than is given, and one just inside the true gap may be missed."], "on_the_method": {"known_error": "Twenty donors' levels were 0.13 eV from measured ones on average, but the eight deeper than 0.1 eV were 0.3 off and the worst 1.2."}}, "run_times": {"this_property": ["Our DFT code, r²SCAN single point (32 atoms, 24 k-points): 28 s on 4 vCPUs (Intel Xeon).", "Our DFT code, HSE06 single point with band energies (32 atoms, 12 k-points, bands at 4 k-points): 2.2 min on 16 vCPUs (Intel Xeon).", "Our DFT code, r²SCAN single point with band energies (32 atoms, 56 k-points, bands at 4 k-points): 10 s on 16 vCPUs (Intel Xeon).", "Our DFT code, r²SCAN DFPT Γ-point phonons, permittivity and Born charges with their ground state (32 atoms, 24 k-points): 18 min on 16 vCPUs (Intel Xeon).", "pydefect, finite-size charge corrections, 12 runs: 2 to 3 s each on 4 vCPUs (AMD EPYC), summing to 34 s.", "Its runs, timed or not, include those on the perfect crystal, and the semilocal search for the defect's structures."]}}